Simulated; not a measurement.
{"material": "amorphous SiO₂/largely crystalline HfO₂ with an oxide layer of 50% Ba and 50% Tl", "family": "dipole layers between amorphous silica and largely crystalline hafnia", "design": {"dopant": "Tl", "codopant": "Ba", "share": 50}, "added_cations_1e14_per_cm2": {"Ba": 3.63, "Tl": 3.63}, "method": "Learned potentials made this structure. NEP89 quenched the two films, and PET-MAD relaxed them, and then, with every mass set to 25 u, melted the middle of the stack at 5000 K, held it at 3200 K for 4.5 ps, cooled it to 1400 K in 9 ps and then to 100 K, and relaxed it. r²SCAN at 500 eV (PAW, Γ point, dipole correction) then relaxed it for up to 12 steps, towards 0.12 eV/Å. Atoms tagged 0 stayed where the potentials put them, and those tagged 2 moved as one body. The undoped stacks' and crystalline oxides' values were calculated beforehand in the DFT code, with the same PAW files. A threshold shift is the vacuum step of a blank, which is the same stack with a layer of HfO₂, less this stack's.", "check_against_measurements": "This method missed its check: for six elements, differences between mean shifts were 0.32 V off, where 0.25 was allowed and predicting no change gives 0.44. That supports a large change's direction, and not its size. The other quantities are unchecked. No measured shift was compared for Ba. No measured shift was compared for Tl.", "limits": "There is no silicon channel, gate metal or fixed charge, and the layer was put at the interface by hand. The potentials have no explicit long-range electrostatics. PET-MAD's energies favour large dipoles more than r²SCAN's do, so it probably exaggerates differences between layers. The slab's free faces can set its gap. The melt's height is fixed by an assumed volume for each oxide, which the added thickness mostly repeats.", "note": "This is one small glass. Its step scatters from glass to glass by 0.6 to 1.2 V, depending on the layer, so only the mean of many is a prediction. A state's shares are as the DFT code divides it among the atoms, and another division would give other shares.", "zero_of_the_shifts": "The blank only adds HfO₂ to HfO₂, which should shift nothing, yet its vacuum step lies 0.26 ± 0.05 V from that of the stack with no layer, for an unknown cause. So the zero of these shifts is unsure by about that much, and those from the blank were mostly more negative than the measured ones.", "threshold_shift_of_all_cells_V": {"mean": -1.198, "standard_error": 0.087, "cells": 123, "mean_from_the_stack_with_no_layer": -0.944}, "r2SCAN": {"vacuum_step_hafnia_less_silica_eV": -0.582, "slab_gap_eV": 3.184, "highest_filled_state_shares": {"O": 0.59, "Si": 0.02, "Hf": 0.03, "Tl": 0.36, "Ba": 0.01}, "lowest_empty_state_shares": {"O": 0.34, "Si": 0.01, "Hf": 0.1, "Tl": 0.53, "Ba": 0.02}, "threshold_shift_V": -1.242, "largest_force_left_eV_per_angstrom": 0.147, "dopants": {"Ba": {"effective_coordination_number": 4.42, "oxygen_bond_angstrom": 2.618, "share_of_its_oxygens_on_Si": 0.53, "share_of_its_oxygens_on_Hf": 0.47}, "Tl": {"effective_coordination_number": 3.45, "oxygen_bond_angstrom": 2.628, "share_of_its_oxygens_on_Si": 0.54, "share_of_its_oxygens_on_Hf": 0.54}}, "Si_O_Si_bridges": 43, "oxygens_on_one_Si": 10, "O_O_bonds": 0}, "structure_from_the_learned_potentials": {"cell_angstrom": [10.5, 10.5, 29.0], "elements": "O Si O O O O O O Si Si O O O Si O O O Si O O Si O O O Si Si O Si Si Si Si O O O O O O Si Si O Si O Si O O O O O Si Si O O O Si O O O Si O O Si O Si O O Si Si O O O O O Hf O O O Hf O O O O O O O O O Hf O Hf O O O O O O O Hf O O O O O Hf O Hf O O O Hf O Hf Hf Hf O O O Hf O Hf Hf O O O Hf Hf O Hf O Hf O O Hf O O O Hf O Hf Hf Hf O Hf O O O Tl O O Ba O Tl Tl Tl Ba Ba Ba O O", "tags": "11000011000111110101000110110001100010001001010111000100100101010110100021211122221122221212212211122111121222221212111121122122212211111212211111111111111111", "positions_angstrom": [[9.79, 4.119, 12.034], [0.697, 1.208, 9.121], [7.84, 9.416, 5.489], [8.157, 5.403, 7.279], [1.144, 0.239, 5.736], [3.814, 4.537, 5.477], [6.735, 8.894, 10.264], [6.84, 0.954, 9.508], [5.002, 1.686, 6.012], [2.759, 5.348, 6.439], [5.724, 2.92, 5.266], [0.393, 0.812, 12.631], [4.6, 10.342, 9.996], [4.418, 0.14, 11.623], [7.491, 5.188, 11.256], [5.921, 7.064, 12.066], [7.448, 3.324, 8.787], [9.108, 5.291, 11.23], [1.737, 1.59, 7.858], [2.932, 0.036, 12.209], [8.158, 5.497, 5.651], [0.932, 2.723, 5.538], [3.029, 6.828, 5.858], [9.345, 5.071, 9.578], [0.296, 7.706, 10.973], [9.995, 9.21, 8.542], [9.824, 8.588, 9.987], [1.372, 10.387, 11.758], [6.322, 9.556, 6.055], [4.019, 7.942, 6.473], [8.679, 4.283, 8.329], [5.257, 5.744, 9.843], [9.669, 6.739, 11.712], [1.177, 5.092, 6.338], [6.14, 9.698, 7.673], [0.122, 8.522, 5.493], [0.861, 8.837, 12.045], [4.744, 5.787, 8.335], [5.435, 4.437, 5.72], [9.903, 0.354, 8.591], [5.963, 5.63, 11.323], [5.652, 0.36, 5.395], [0.051, 3.935, 6.116], [5.228, 4.394, 12.117], [9.838, 3.474, 7.511], [5.093, 3.014, 9.868], [8.956, 8.503, 7.529], [1.456, 0.191, 10.156], [8.078, 2.194, 19.086], [6.184, 2.328, 8.901], [4.578, 7.365, 7.91], [5.369, 8.294, 5.642], [9.338, 4.465, 5.162], [6.54, 8.602, 11.901], [8.583, 6.984, 5.251], [2.973, 9.179, 6.383], [0.092, 2.415, 9.928], [1.333, 9.26, 6.34], [5.412, 1.902, 7.557], [2.975, 3.165, 11.565], [9.041, 8.372, 5.907], [5.284, 9.532, 12.405], [1.845, 1.586, 6.238], [7.764, 8.985, 12.82], [5.596, 4.886, 7.282], [4.527, 3.051, 11.419], [6.059, 10.006, 9.291], [3.397, 1.702, 5.829], [1.441, 6.878, 10.319], [3.217, 5.222, 8.022], [0.969, 8.95, 7.897], [6.674, 5.241, 5.022], [6.501, 7.765, 23.552], [0.055, 2.814, 16.209], [10.457, 6.026, 23.925], [1.541, 6.027, 19.984], [8.075, 9.291, 18.502], [1.254, 0.403, 17.984], [2.399, 9.522, 23.973], [5.204, 9.514, 23.922], [2.718, 4.267, 22.149], [10.498, 4.278, 21.962], [7.696, 2.888, 14.824], [6.485, 9.743, 19.706], [2.4, 6.016, 23.967], [7.973, 0.768, 22.161], [6.499, 0.765, 23.549], [7.645, 9.518, 23.978], [0.398, 4.371, 19.755], [0.004, 0.769, 21.965], [7.791, 5.54, 16.525], [10.449, 2.529, 23.916], [2.723, 0.767, 22.157], [4.099, 2.515, 20.333], [5.254, 7.759, 21.964], [7.976, 7.772, 22.168], [2.698, 9.503, 18.581], [3.303, 6.139, 16.279], [7.752, 2.842, 17.657], [5.247, 4.264, 21.956], [2.393, 2.521, 23.967], [1.393, 9.525, 20.128], [5.074, 0.783, 19.816], [7.065, 4.978, 19.627], [1.612, 2.43, 17.352], [0.006, 7.783, 21.973], [6.873, 7.511, 18.583], [7.97, 4.273, 22.156], [3.838, 6.016, 22.439], [7.64, 2.518, 23.967], [9.088, 6.022, 22.452], [1.25, 4.27, 23.545], [3.042, 6.015, 18.283], [5.253, 0.761, 21.961], [9.37, 9.414, 20.302], [5.202, 6.01, 23.917], [5.366, 7.916, 19.85], [9.136, 2.68, 20.241], [0.312, 7.704, 19.824], [8.298, 5.966, 18.481], [5.198, 2.517, 23.914], [9.468, 6.068, 20.309], [1.672, 7.772, 18.165], [1.256, 7.772, 23.555], [1.25, 0.771, 23.55], [4.327, 6.06, 20.217], [3.839, 9.518, 22.444], [7.645, 6.015, 23.976], [9.083, 2.522, 22.442], [6.573, 2.187, 19.716], [10.455, 9.53, 23.936], [3.834, 2.518, 22.438], [1.829, 4.367, 18.086], [1.086, 2.432, 19.559], [3.998, 9.481, 20.331], [8.738, 3.704, 16.216], [4.596, 4.62, 18.089], [6.496, 4.266, 23.544], [0.159, 0.643, 19.801], [9.092, 9.522, 22.456], [2.724, 7.77, 22.16], [5.341, 4.151, 19.833], [9.44, 7.753, 18.279], [9.74, 4.597, 18.143], [7.466, 9.535, 16.68], [1.027, 6.07, 15.719], [3.0, 2.458, 16.063], [8.842, 0.777, 18.686], [4.81, 3.962, 15.65], [4.068, 0.448, 18.175], [1.402, 2.941, 13.62], [6.536, 0.743, 15.094], [9.694, 9.114, 14.186], [8.753, 1.848, 11.656], [1.554, 4.459, 9.966], [5.902, 7.626, 16.098], [4.21, 7.958, 18.232], [5.073, 1.612, 12.02]]}, "structure_after_r2SCAN": {"cell_angstrom": [10.5, 10.5, 29.0], "elements": "O Si O O O O O O Si Si O O O Si O O O Si O O Si O O O Si Si O Si Si Si Si O O O O O O Si Si O Si O Si O O O O O Si Si O O O Si O O O Si O O Si O Si O O Si Si O O O O O Hf O O O Hf O O O O O O O O O Hf O Hf O O O O O O O Hf O O O O O Hf O Hf O O O Hf O Hf Hf Hf O O O Hf O Hf Hf O O O Hf Hf O Hf O Hf O O Hf O O O Hf O Hf Hf Hf O Hf O O O Tl O O Ba O Tl Tl Tl Ba Ba Ba O O", "tags": "11000011000111110101000110110001100010001001010111000100100101010110100021211122221122221212212211122111121222221212111121122122212211111212211111111111111111", "positions_angstrom": [[9.729, 4.057, 12.071], [0.711, 1.193, 9.125], [7.84, 9.416, 5.489], [8.157, 5.403, 7.279], [1.144, 0.239, 5.736], [3.814, 4.537, 5.477], [6.716, 8.822, 10.21], [6.857, 0.918, 9.487], [5.002, 1.686, 6.012], [2.759, 5.348, 6.439], [5.724, 2.92, 5.266], [0.432, 0.756, 12.57], [4.606, 10.329, 9.968], [4.425, 0.093, 11.593], [7.478, 5.155, 11.23], [5.934, 7.011, 12.087], [7.448, 3.324, 8.787], [9.1, 5.23, 11.24], [1.737, 1.59, 7.858], [2.953, -0.056, 12.172], [8.158, 5.497, 5.651], [0.932, 2.723, 5.538], [3.029, 6.828, 5.858], [9.349, 5.039, 9.586], [0.284, 7.666, 10.943], [9.995, 9.21, 8.542], [9.809, 8.58, 9.983], [1.395, 10.314, 11.717], [6.322, 9.556, 6.055], [4.019, 7.942, 6.473], [8.679, 4.283, 8.329], [5.233, 5.73, 9.848], [9.682, 6.68, 11.683], [1.177, 5.092, 6.338], [6.14, 9.698, 7.673], [0.122, 8.522, 5.493], [0.892, 8.769, 12.009], [4.744, 5.787, 8.335], [5.435, 4.437, 5.72], [9.903, 0.354, 8.591], [5.959, 5.587, 11.306], [5.652, 0.36, 5.395], [0.051, 3.935, 6.116], [5.216, 4.35, 12.102], [9.838, 3.474, 7.511], [5.136, 2.988, 9.854], [8.956, 8.503, 7.529], [1.473, 0.141, 10.118], [8.078, 1.262, 18.278], [6.215, 2.298, 8.885], [4.578, 7.365, 7.91], [5.369, 8.294, 5.642], [9.338, 4.465, 5.162], [6.572, 8.552, 11.849], [8.583, 6.984, 5.251], [2.973, 9.179, 6.383], [0.132, 2.407, 9.928], [1.333, 9.26, 6.34], [5.412, 1.902, 7.557], [2.983, 3.103, 11.478], [9.041, 8.372, 5.907], [5.313, 9.481, 12.345], [1.845, 1.586, 6.238], [7.81, 8.944, 12.726], [5.596, 4.886, 7.282], [4.532, 3.002, 11.366], [6.061, 9.977, 9.278], [3.397, 1.702, 5.829], [1.42, 6.861, 10.24], [3.217, 5.222, 8.022], [0.969, 8.95, 7.897], [6.674, 5.241, 5.022], [6.504, 6.836, 22.777], [0.091, 1.78, 15.608], [10.46, 5.097, 23.15], [1.54, 5.116, 19.196], [8.052, 8.327, 17.794], [1.202, -0.569, 17.21], [2.402, 8.593, 23.198], [5.207, 8.585, 23.147], [2.72, 3.338, 21.374], [10.501, 3.349, 21.187], [7.878, 2.061, 14.038], [6.434, 8.812, 18.928], [2.403, 5.087, 23.191], [7.976, -0.161, 21.386], [6.502, -0.164, 22.774], [7.648, 8.59, 23.203], [0.433, 3.421, 18.986], [0.007, -0.16, 21.19], [7.821, 4.634, 15.79], [10.452, 1.6, 23.141], [2.726, -0.162, 21.382], [4.104, 1.602, 19.558], [5.257, 6.83, 21.188], [7.979, 6.843, 21.392], [2.678, 8.567, 17.826], [3.306, 5.274, 15.519], [7.808, 1.909, 16.832], [5.25, 3.335, 21.181], [2.396, 1.592, 23.192], [1.369, 8.583, 19.36], [5.046, -0.138, 19.049], [7.108, 3.925, 18.826], [1.717, 1.433, 16.651], [0.009, 6.854, 21.198], [6.876, 6.538, 17.9], [7.973, 3.344, 21.38], [3.841, 5.087, 21.664], [7.644, 1.589, 23.192], [9.091, 5.093, 21.676], [1.253, 3.342, 22.77], [3.032, 5.062, 17.487], [5.256, -0.168, 21.186], [9.346, 8.478, 19.541], [5.206, 5.081, 23.142], [5.328, 6.993, 19.079], [9.13, 1.734, 19.442], [0.302, 6.764, 19.055], [8.309, 5.021, 17.743], [5.201, 1.588, 23.139], [9.468, 5.131, 19.547], [1.651, 6.85, 17.355], [1.258, 6.843, 22.78], [1.253, -0.158, 22.775], [4.327, 5.127, 19.44], [3.842, 8.588, 21.669], [7.648, 5.086, 23.201], [9.086, 1.593, 21.667], [6.553, 1.224, 18.848], [10.458, 8.601, 23.161], [3.837, 1.589, 21.662], [1.906, 3.357, 17.411], [1.107, 1.458, 18.855], [3.966, 8.563, 19.557], [8.862, 2.842, 15.484], [4.64, 3.74, 17.298], [6.498, 3.337, 22.769], [0.128, -0.292, 19.021], [9.095, 8.593, 21.681], [2.727, 6.841, 21.385], [5.336, 3.232, 19.054], [9.436, 6.821, 17.517], [9.8, 3.702, 17.367], [7.449, 8.55, 15.96], [1.191, 6.102, 14.811], [2.994, 1.574, 15.249], [8.803, -0.18, 17.901], [4.847, 3.063, 14.878], [3.971, -0.409, 17.424], [1.369, 2.849, 13.482], [6.447, -0.025, 14.89], [9.761, 9.268, 14.278], [8.718, 1.675, 11.628], [1.544, 4.444, 9.94], [5.936, 6.607, 15.333], [4.204, 7.059, 17.454], [5.057, 1.575, 12.013]]}, "run_times": ["melt and quench of 2 cells with the learned potential PET-MAD, 64 runs (158 atoms): 1,939 to 5,186 s each on 4 vCPUs (AMD EPYC, Intel Xeon).", "r²SCAN relaxation, 123 runs (158 atoms): 122 to 1,612 s each on 16 vCPUs (AMD EPYC, Intel Xeon).", "HSE06 single point, 4 runs (158 atoms): 371 to 1,193 s each on 16 vCPUs (AMD EPYC, Intel Xeon)."]}